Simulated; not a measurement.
{"formula": "C14H11Br2N", "space_group": "P2_1", "property": "spin–orbit splittings at the band edges", "method": {"name": "r²SCAN with spin–orbit coupling", "program": "dft", "known_error": "In our tests on 11 semiconductors with no atom heavier than tellurium, r²SCAN's split-off energies were typically 5% under the measured ones (in Carrier and Wei, arXiv:cond-mat/0403409), while its gaps are usually too narrow, and its spin splittings have had only one test against measurement (Sakano et al., arXiv:1205.3005)."}, "notes": ["The bands, and so the gap, were made self-consistent with spin–orbit coupling, with no atom moved.", "Coordinates of k are in the reciprocal axes of the conventional cell.", "The remaining notes are on the crystal's structure and ground state.", "In a crystal of molecules, the gap in r²SCAN+rVV10 was typically 35 to 45% narrower than by G₀W₀ in our tests."], "structure": {"cell": {"a": 4.049, "b": 10.912, "c": 13.451, "beta": 95.21}, "sites": [["C", "2a", -0.0024, 0, 0.2672], ["C", "2a", 0.0396, 0.7743, 0.583], ["C", "2a", 0.0581, 0.346, 0.8574], ["C", "2a", 0.0716, 0.6843, 0.6565], ["C", "2a", 0.0753, 0.8824, 0.2361], ["C", "2a", 0.0842, 0.0684, 0.3571], ["C", "2a", 0.1412, 0.2457, 0.5067], ["C", "2a", 0.2086, 0.5774, 0.7964], ["C", "2a", 0.2651, 0.4211, 0.9198], ["C", "2a", 0.2607, 0.89, 0.8356], ["C", "2a", 0.27, 0.0415, 0.4469], ["C", "2a", 0.2902, 0.1306, 0.5203], ["C", "2a", 0.3434, 0.5383, 0.8899], ["C", "2a", 0.4518, 0.7895, 0.7874], ["H", "2a", 0.0679, 0.9283, 0.7826], ["H", "2a", 0.1534, 0.8637, 0.5943], ["H", "2a", 0.147, 0.8559, 0.9008], ["H", "2a", 0.164, 0.3121, 0.5668], ["H", "2a", 0.2373, 0.8223, 0.2824], ["H", "2a", 0.3679, 0.3866, 0.9914], ["H", "2a", 0.3928, 0.9538, 0.4591], ["H", "2a", 0.3541, 0.2516, 0.1597], ["H", "2a", 0.4272, 0.9654, 0.8591], ["H", "2a", 0.4256, 0.3267, 0.2751], ["H", "2a", 0.507, 0.5956, 0.9382], ["N", "2a", 0.2464, 0.6881, 0.7492], ["Br", "2a", 0.0517, 0.6891, 0.0927], ["Br", "2a", 0.4765, 0.5957, 0.3535]], "relaxed_in": "r²SCAN+rVV10", "starting_structure": "a measured one from the Crystallography Open Database"}, "values": {"r²SCAN_gap_without_the_coupling_eV": 2.88, "r²SCAN_gap_with_the_coupling_eV": 2.87, "valence_top_at": "near k = (0.5, 0.37, 0)", "conduction_bottom_at": "zone-boundary point k = (0.5, 0, 0)", "valence_spin_splitting_meV": 7, "conduction_spin_splitting_meV": 0, "conduction_spin_splitting_coefficient_α_eV_Å": "under 0.05"}, "ground_state": {"method": "r²SCAN+rVV10", "program": "dft", "energy_above_hull_meV_per_atom": 201, "magnetic_order": "none"}, "notes_on_the_results": {"notes": ["Without the coupling, neither edge is a threefold level that lies clear of the other bands, so no split-off energy is given.", "Spins at the valence edge: the band's two branches lie 6.9 meV apart. The edge lies 0.072 Å⁻¹ from the zone-boundary point k = (0.5, 0.5, 0), where time reversal makes them meet, and 5.1 meV higher than the band there. The mean of the two branches is higher at the edge too, and without the coupling the edge already lies 0.06 Å⁻¹ from that point. So it has been moved by something besides the splitting, and no linear coefficient describes it. Close to that point the band's branches part by 2αk, with α of 0.16 eV Å along [0 1 0] and next to nothing across it, which doesn't count as the edge's.", "Spins at the conduction edge: the band's two branches lie within 1 meV of each other. Near the zone-boundary point k = (0.5, 0, 0) they have no splitting that is linear in k, or one with a coefficient under 0.05 eV Å.", "The remaining notes are on the crystal's structure and ground state.", "Its volume ends 7% smaller than in the measured structure from which it began. The calculation leaves out thermal and zero-point expansion."]}, "run_times": {"this_property": ["r²SCAN single point, 2 runs (56 atoms): 9 s (20 k-points) and 31 s (72 k-points) on 16 vCPUs (Intel Xeon).", "r²SCAN single point with band energies, 3 runs (56 atoms, 20 k-points): from 19 s (bands at 38 k-points) to 42 s (bands at 59 k-points) on 16 vCPUs, summing to 97 s.", "r²SCAN+SOC single point with band energies (56 atoms, 20 k-points, with a search for the band edges over many further k-points): 3.0 min on 16 vCPUs (Intel Xeon).", "Together these used 84 vCPU-minutes."]}}